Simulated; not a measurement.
{"formula": "LaCu3Ga2", "space_group": "P6_3/mmc", "property": "orbital make-up of the electronic states", "method": {"name": "r²SCAN, with Löwdin's projections of the states", "program": "our DFT code", "known_error": "In our tests on 61 crystals, our DFT code and VASP agreed within 0.05 eV on a centre and 1 point on a share nine times in ten, but another choice of orbitals often changes a share by 10 to 60% of itself, and typically moves a centre by 0.1 eV, or by 0.3 for an early metal's d and 0.7 for a metal's p."}, "notes": ["Our DFT code projects the states on free atoms' orbitals, made orthogonal by Löwdin's method, and our own script averages over energy, so counts and shares are approximate.", "A shell's centre is the mean energy of the middle 80% of its filled states, over all its element's atoms, and its marks are the means around their 10% and 90% points. Its count includes its share of the bonds, so a formally empty shell has one too.", "Energies are from the Fermi level, and states are counted down to −12 eV, or −17 for La 5d, Ga 4s and Ga 4p. A shell may have gaps between its marks, so its centre is a mean and needn't be a level. Weight in a distant band can pull a mark far out, and the centre too.", "Densities of states are of both spins, and are converged to about 5%, except beside narrow peaks and in dips. Those at the Fermi level are averaged over about 0.1 eV, so beside a steep edge they take in its tail.", "The rest of the states lies in shells that aren't named, such as most elements' outer s, or in no orbital, as between the atoms. Most metals' empty p shells aren't projected on, so their neighbours' counts and shares take in part of that weight.", "The d shell of La is wide enough to take in part of the neighbours' states, so its weight in the filled states and at the Fermi level can be too high.", "The f shell of La is empty in the free atom, so its count is mixed in from other states, and its weight in the filled states and at the Fermi level depends much on the projection."], "caution": "The crystal's structure or ground state is in some doubt; see the notes after the results.", "structure": {"cell": {"a": 4.147, "c": 14.024}, "sites": [["La", "2b", 0, 0, 0.25], ["Cu", "2a", 0, 0, 0], ["Cu", "4f", "1/3", "2/3", 0.0736], ["Ga", "4f", "1/3", "2/3", 0.6023]], "relaxed_in": "r²SCAN", "starting_structure": "a calculated one from the Alexandria database"}, "values": {"filled_shells": {"La 5d": {"electrons_per_atom": 2.2, "centre_eV": -1.99, "lower_mark_eV": -6.1, "upper_mark_eV": -0.3}, "La 4f": {"electrons_per_atom": 0.1, "centre_eV": -1.5, "lower_mark_eV": -4.4, "upper_mark_eV": -0.2}, "Cu 3d": {"electrons_per_atom": 9.7, "centre_eV": -3.25, "lower_mark_eV": -4.3, "upper_mark_eV": -2.3}, "Ga 4s": {"electrons_per_atom": 1.3, "centre_eV": -6.48, "lower_mark_eV": -8.8, "upper_mark_eV": -2.0}, "Ga 4p": {"electrons_per_atom": 2.5, "centre_eV": -2.65, "lower_mark_eV": -6.1, "upper_mark_eV": -0.5}}, "states_at_the_fermi_level_per_eV_per_atom": 0.43, "mean_states_per_eV_per_atom_in_ranges_from_the_fermi_level": {"−1.5 to 0 eV": 0.47, "−0.3 to 0 eV": 0.44, "0 to 0.3 eV": 0.44, "0 to 1.5 eV": 0.39}, "shares_at_the_fermi_level_percent": {"Ga 4p": 37, "La 5d": 33, "Cu 3d": 13, "Ga 4s": 3, "La 4f": 3, "the rest": 11}, "states_at_the_fermi_level_per_eV_per_atom_of_its_element": {"La 5d": 0.85, "La 4f": 0.08, "Cu 3d": 0.11, "Ga 4s": 0.041, "Ga 4p": 0.47}}, "ground_state": {"method": "r²SCAN", "program": "our DFT code", "energy_above_hull_meV_per_atom": 55, "magnetic_order": "none"}, "notes_on_the_results": {"notes": ["Within 1.5 eV of the Fermi level the density of states, per eV and atom and averaged over about 0.1 eV, is highest (0.76) at −0.85 eV. It stays above half of that from −1.03 to +0.68 eV. Within 1.5 eV of the Fermi level it is lowest (0.28) at +1.20 eV.", "The remaining notes are on the crystal's structure and ground state.", "Another structure of this formula, one built by analogy with a form of CeCu₃Ga₂, in space group Cmmm, lies 41 meV per atom below the crystal."]}, "run_times": {"this_property": ["Our DFT code, r²SCAN single point with density of states (12 atoms, 300 k-points, 1,620-point k-mesh for the density of states): 11 s on 16 vCPUs (AMD EPYC)."]}}